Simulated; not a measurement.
{"formula": "Cs2O", "space_group": "R-3m", "property": "one free layer's structure and bands, and the energy to peel it off the crystal", "method": {"name": "r²SCAN+rVV10, with HSE06 for the gap that is marked so", "program": "dft", "known_error": "In our tests its exfoliation energies lay within the wide scatter of measurements for three crystals and 35% under the one measurement for a fourth, the gaps of 11 monolayers were on average a fifth narrower than tunnelling spectra give on a substrate (which itself narrows them), and the ionisation energies of three dichalcogenides were within 0.15 eV of the usual values on a substrate, so that with the narrow gaps their affinities came out 0.4 to 0.6 eV too large, while wide-gap BN's ionisation energy was 1.5 eV too small. Those tests were all without HSE06."}, "notes": ["The layer's values leave out spin–orbit coupling.", "The layer was relaxed with about 14 Å of vacuum between its images, keeping its symmetry, and wasn't tested for distortions or unstable vibrations. Its cell is converged to about 0.3% by its stress, with any steps made between relaxations in fixed cells.", "The space group and the ground state are the bulk crystal's, as are the sizes of the errors in the later notes, though their warnings about the method hold for the layer too.", "The remaining notes are on the crystal's structure and ground state.", "The gap in r²SCAN+rVV10 is typically 20 to 30% too narrow, by our tests."], "caution": "Some of these results are doubtful; see the notes after them.", "values": {"exfoliation_energy_meV_per_Å2": 12.2, "exfoliation_energy_meV_per_atom": 60, "layer_band_gap_eV": 0.99, "layer_gap_is_direct": false, "layer_least_direct_gap_eV": 1.44, "layer_valence_top_at": "M", "layer_conduction_bottom_at": "Γ", "layer_band_gap_hse06_eV": 1.42, "layer_ionisation_energy_eV": 1.82, "layer_electron_affinity_eV": 0.83, "layer_magnetic_order": "none", "layer_thickness_between_outermost_nuclei_Å": 3.06, "layer_strain_when_freed_percent": -0.4, "layer_spacing_in_the_crystal_Å": 6.47, "shortest_contact_between_layers_Å": 4.19}, "structure": {"free_layer": {"layer_group_in_its_standard_setting": "p-3m1", "cell": {"a": 4.117, "b": 4.117, "gamma": 120.0}, "columns": ["element", "x", "y", "height_Å"], "atoms": [["Cs", 0.3333, 0.6667, -1.531], ["Cs", 0.6667, 0.3333, 1.531], ["O", 0.0, 0.0, 0.0]], "relaxed_in": "r²SCAN+rVV10"}, "bulk_crystal": {"cell": {"a": 4.132, "c": 19.421}, "sites": [["Cs", "6c", 0, 0, 0.2553], ["O", "3a", 0, 0, 0]], "relaxed_in": "r²SCAN+rVV10", "starting_structure": "a measured one from the Crystallography Open Database"}}, "ground_state": {"method": "r²SCAN+rVV10", "program": "dft", "energy_above_hull_meV_per_atom": 0, "magnetic_order": "none"}, "notes_on_the_results": {"notes": ["Where the edges lie is less sure than the gap, since other valleys may come close.", "In HSE06, by the DFT code, at the same positions and without spin–orbit coupling, the layer's gap is 1.42 eV, indirect by 0.50 eV. The crystal's gap in HSE06 is 2.27 eV.", "The lowest empty level lies so near the vacuum's that it may be a diffuse state, which spreads out from the layer's faces. Its depth, and so the gap and the affinity, can depend much on the functional.", "The shortest contact between the crystal's layers is Cs–Cs, which may be partly a chemical bond, unlike those in the van der Waals crystals of our tests."]}, "run_times": {"this_property": ["r²SCAN+rVV10 single point, 7 runs (3 atoms): from 4 s to 8 s (both of those: 180 k-points) on 4 vCPUs (AMD EPYC), summing to 42 s.", "r²SCAN+rVV10 relaxation in a fixed cell, 3 runs (3 atoms, 36 k-points, cell with vacuum, 4 steps): 7 to 9 s each on 4 vCPUs (AMD EPYC), summing to 24 s.", "r²SCAN+rVV10 single point with band energies, 2 runs (3 atoms, 64 k-points, cell with vacuum): 6 s (bands at 22 k-points) and 13 s (bands at 95 k-points) on 4 vCPUs (AMD EPYC).", "HSE06 single point with band energies, 2 runs (3 atoms): 7 s (108 k-points, bands at 1 k-point) and 16 s (98 k-points, bands at 3 k-points, cell with vacuum) on 16 vCPUs (AMD EPYC).", "Together these used 12 vCPU-minutes."]}}